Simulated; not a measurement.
{"formula": "Ba4LaSe5", "space_group": "I4/mmm", "property": "optical response and colour of a metal", "method": {"name": "r²SCAN+rVV10", "program": "dft", "known_error": "In our tests on 21 metals, its reflectance near 633 nm missed the measured one by 4 percentage points in the median, but by 19 to 28 in copper, TiN and AuAl₂, and in an earlier test by 38 in VN."}, "notes": ["The spectrum is that of independent particles, without local fields or spin–orbit coupling. The free electrons' damping isn't calculated, but taken as 0.1 eV. The transitions between bands are smeared by 0.1 eV, and their lifetimes, which would smooth peaks and dips, are left out.", "A reflectance is a flat surface's at normal incidence, and the colour is that of its mirror reflection in daylight. They and ε are means over polarisations. The film is free-standing and has that mean ε, and the sunlight is AM1.5G. The sphere is far smaller than the wavelength, and a value for a range is a mean over photon energy.", "r²SCAN+rVV10 misplaces the f levels of La, so the transitions from or to them are unreliable.", "The lowest plasmon is taken as the first energy at which ε₁ rises through zero with an ε₂ under 2, or under 5 if that zero is sharp. The strongest peak of energy loss can lie far higher."], "structure": {"cell": {"a": 4.585, "c": 32.455}, "sites": [["Ba", "4e", 0, 0, 0.1989], ["Ba", "4e", 0, 0, 0.4014], ["La", "2a", 0, 0, 0], ["Se", "2b", 0, 0, 0.5], ["Se", "4e", 0, 0, 0.0942], ["Se", "4e", 0, 0, 0.3005]], "relaxed_in": "r²SCAN+rVV10", "starting_structure": "a calculated one from the Alexandria database"}, "values": {"unscreened_plasma_energy_of_free_electrons_eV": 2.1, "least_unscreened_plasma_energy_over_polarisations_eV": 1.05, "polarisation_of_plasmon_and_onset": "across c", "lowest_plasmon_eV": 0.96, "interband_onset_eV": 1.04, "width_of_clear_window_above_plasmon_eV": 0.08, "reflectance_percent": {"450 nm": 18, "550 nm": 13, "633 nm": 11, "650 nm": 10}, "permittivity_at_633_nm": {"ε1": 3.8, "ε2": 0.46}, "interband_ε2": {"0.5 eV": 8.4, "0.75 eV": 1.3, "1 eV": 1.2, "1.25 eV": 2.1, "1.5 eV": 0.83, "2 eV": 0.37, "3 eV": 1.2, "5 eV": 5.3}, "colour_CIELAB": {"L*": 43, "a*": 0, "b*": -12, "C*": 12}, "sunlight_absorbed_by_an_opaque_piece_percent": 80, "daylight_through_a_10_nm_film_percent": 93, "width_of_hyperbolic_range_eV": 0.0, "absorption_of_a_small_sphere_in_water_um2_per_um3": {"400 to 700 nm": 1.5, "700 to 1350 nm": 7.5}, "mean_interband_ε2_from_800_to_2500_nm": 2.0}, "ground_state": {"method": "r²SCAN+rVV10", "program": "dft", "energy_above_hull_meV_per_atom": 41, "magnetic_order": "none"}, "notes_on_the_results": {"notes": ["The free electrons' plasma energy is 2.10 eV (2.5 across c and 1.1 along c). The plasmon is given for light polarised across c, where the crystal conducts best. With the transitions between bands, the lowest plasmon lies at 0.96 eV, where that polarisation's ε₁ rises through zero and ε₂, with the free electrons' part, is 1.1. By axis, the lowest plasmons are: 0.96 eV across c and none under 8 eV (a zero at 0.13 eV is too damped) along c.", "Up to 8 eV, the mean ε₂ of the transitions between bands has local peaks of 2.1 at 1.2 eV and 7.0 at 6.8 eV. For light polarised across c, the ε₂ of the transitions between bands first reaches 1 at 1.04 eV. It stays under 1 from the plasmon up to 1.04 eV, which is a clear window of 0.08 eV, less than the transitions are smeared by.", "Between 0.5 and 5 eV, a small sphere of it in water absorbs with its most prominent peak at 0.80 eV, where its cross-section for each volume is 50 μm² per μm³ and ε is −3.3 + 1.4i for the polarisation that absorbs most. The sphere's plasmon needs ε₁ near −3.5 and a small ε₂.", "From 7.21 eV to 7.30 eV, ε₁ is negative for one polarisation and positive for another, and that is the widest of several such stretches. But to count as hyperbolic it has to be larger in size than ε₂ in both, and no such range is 0.05 eV wide. Within that stretch it comes nearest at 7.27 eV, where ε is −0.15 + 6.6i across c and 0.21 + 6.7i along c."]}, "run_times": {"this_property": ["r²SCAN+rVV10 single point with independent-particle optics (10 atoms, 200 k-points, 190 bands, k·p interpolation between the k-points): 2.5 min on 4 vCPUs (AMD EPYC)."]}}